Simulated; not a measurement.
{"reaction": "[MoO₃(C₂H₃O₂)(H₂O)]⁻ + C₂H₄O₂ ⇌ [MoO₃(C₂H₃O₂)(C₂H₄O₂)]⁻ + H₂O", "what": "Exchange of hydroxide, oxide or water for C₂H₄O₂, to give Mo(VI) with 2 × acetate, at a net charge of −1", "ligand": {"name": "acetate", "as_a_neutral_molecule": "C₂H₄O₂", "SMILES_without_its_movable_protons,_and_with_its_donors_numbered": "[O-:1]C(C)=[O:2]"}, "about": "An equilibrium in water at 25 °C and infinite dilution, of the sort that decides what wet etches, cleans and polishes dissolve and keep in solution. A complex here has one central atom, and is given in its lowest form found, with whatever number of bound waters that has. Ions and ligands are crossed to fill series, so many of these species would really precipitate, polymerise or react further, or form too slowly to be seen, and none of that is considered.", "series": ["Exchange of hydroxide, oxide or water for C₂H₄O₂, to give M(VI) with 2 × acetate, at a net charge of −1", "Exchange of hydroxide, oxide or water for L, with a charge of 0, to give Mo(VI) with 2 × L, at a net charge of −1", "Exchange of hydroxide, oxide or water for C₂H₄O₂, to give Mo(VI) with n × acetate, at a net charge of −1", "Exchange of hydroxide, oxide or water for C₂H₄O₂, to give Mo(VI) with 2 × acetate, at a net charge of q"], "method": {"solvent": "There are two models of the water, both inside a continuum. The fuller one gives each solute 12 explicit outer waters, beyond any that are bound to its centre. The other has no outer waters. The continuum has no hydrogen bonds, and hydrates small or highly charged ions too weakly, so without outer waters a reaction that neutralises charge is often too favourable by many powers of ten.", "structures": "The learned potential OrbMol-v2, with a cheap continuum and corrections from DFT, searched the number of bound waters, the donors, the protons' places, the shape and the conformation. The lowest forms were then relaxed in B3LYP-D4 by PySCF, in C-PCM water with SMD's radii, with def2-SVP on H to F, def2-TZVP on heavier atoms (less the main groups' f functions), and diffuse functions on N, chalcogens and halogens. They were ranked by their free energy in ωB97M-V, the main method, less 8 kJ/mol for each bound water, which is our estimate of its gain from outer waters. The lowest was given outer waters, as were any close second and any likely form with one or two more bound waters, which may last only among outer ones. The lowest of those was then taken, by that method and the potential's vibrations, or by DFT's own where those were in doubt. It's used in every method. The model with no outer waters uses the form from which that cluster was begun, which needn't be its own lowest. Except under its clusters, a species is described below as it is with no outer waters.", "outer_waters": "The learned potential searched about 250 arrangements of the outer waters on that form, and B3LYP-D4 relaxed the whole of the likeliest cluster in which the solute keeps its protons and ligands. Its vibrations are from one-sided differences of DFT's forces, less the potential's estimate of their anharmonic error. A solute X has the chemical potential of X(H₂O)₁₂, less that of (H₂O)₁₂ at a twelfth of the liquid's concentration. One minimum so stands for the liquid's many arrangements. Bound waters may come off as it relaxes, which leaves more than 12 outer ones, and those further ones are subtracted at water's own chemical potential. The solute's conformation isn't searched again among the waters, so it may keep an inner hydrogen bond that they would really open. A free ligand, or an ion with only water's ligands, usually has the mean of two or three independent searches. Any CCSD(T) value with outer waters is ωB97M-V's, plus what CCSD(T) changes in the reaction without them, in which each proton is for this counted as H₃O⁺ less H₂O. There is none if a species has another form among the waters.", "free_energies": "All methods share the terms for nuclear motion: a rigid rotor with B3LYP-D4's unscaled harmonic vibrations, from differences of its forces, with Grimme's free-rotor entropy for modes under about 100 cm⁻¹. Small imaginary wavenumbers, which waters' nearly free turns often give, count as real. The terms include the spin's multiplicity and the symmetry number, which for a complex and its clusters is that of its donors on the nearest ideal polyhedron, halved if it's chiral and its ligand isn't. A linear complex has the whole molecule's, if that is larger. Other forms, conformers and orbital degeneracy aren't counted. Solutes are at 1 mol/L, and water is the pure liquid.", "stand_ins": "So it searched again, with a closed-shell element standing in for the centre, for the forms and outer waters of [MoO₃(C₂H₃O₂)]⁻, and for the forms and outer waters of [MoO₃(C₂H₃O₂)(C₂H₄O₂)]⁻. DFT relaxed both results with the real element, and the second was taken if it was clearly lower or a new form.", "energies": "Final energies are single points by PySCF, in the def2-TZVPD basis with density fitting, in SMD's continuum of water at 25 °C, with SMD18's radii for Br and I and at least 2 Å for each metal. Elements past Kr have def2's scalar-relativistic core potentials, and there is no other relativity, no spin–orbit coupling and no counterpoise correction. The second continuum is C-PCM, with 1.2 times the van der Waals radii (1.32 Å for H, and at least 2.4 Å for metals) and no surface tensions. The values in a vacuum are on the same structures. There most ions with two or more negative charges don't bind their last electrons, which only the basis holds in. CCSD(T) is a composite estimate of its basis limit in a vacuum, with ωB97M-V's solvation energy added: Hartree–Fock in quadruple zeta, MP2's correlation extrapolated from triple and quadruple zeta (both by PySCF), and Psi4's DLPNO-CCSD(T) less its local MP2 in triple zeta, with its normal cut-offs, but for a tight one on pairs and looser ones on triples. The bases are jun-cc-pV(n+d)Z for H, B to F and Al to Cl, cc-pwCVnZ for the d block, and aug-cc-pwCVnZ less its highest diffuse shell for the heavier p block, with core potentials from Cu on. The d block's outer cores and the heavier p block's d shells are correlated, and other cores are frozen. On 14 small reactions of ours, the local approximation was 0.014 eV (0.6% of their mean size) from canonical CCSD(T) on average, and at most 0.04 eV (3%), and bound every complex a little too weakly. The local approximation can err more for a metal's oxo ions than for other species. On seven such reactions it was within 0.04 eV of canonical CCSD(T) for four, and off by 1.0, 2.2 and 2.3 powers of ten for the rest, the last being for HMnO₄'s pKa with no outer waters, which it puts at −2.0 against the canonical −4.3 (about 50% off).", "water": "With outer waters, a water molecule's chemical potential is the step from (H₂O)₁₂ to (H₂O)₁₃, by the means of about 16 searches of each. Without them, it's that of one molecule in the continuum, at 55.34 mol/L.", "properties": "Charges, spins and Wiberg's bond orders are of ωB97M-V's orbitals in SMD, in intrinsic atomic orbitals that are built on the free atoms' Hartree–Fock orbitals. The frontier levels are that calculation's too, where the lowest empty one is often a diffuse state, and the dipole is about the centre of mass.", "tests": "Of 464 species that were searched again with twice the starts, 13 came out over 14 kJ/mol lower with outer waters, which is 2.5 powers of ten in a constant, and 13 as much higher. The largest fall was 25 kJ/mol. Of 925 searches of outer waters on ions that had several, 1 ended over 25 kJ/mol above their middle one, or the lower of two. Such a stray is left out, but wouldn't be noticed in a complex with a ligand, which nearly always has only one. In 189 reactions with no outer waters, ωB97M-V/def2-QZVPPD was 2.9 kJ/mol from the main method on average (4.2% of their free energies' mean size). In 189 reactions with no outer waters, ωB97M-V by Psi4 was 0.9 kJ/mol from the main method on average (1.3% of their free energies' mean size).", "runs": "The runs below include those on rival forms, whose warnings needn't apply to the forms that are used."}, "results": [{"model": "with 12 outer waters", "equation": "[MoO₃(C₂H₃O₂)(H₂O)]⁻ + C₂H₄O₂ ⇌ [MoO₃(C₂H₃O₂)(C₂H₄O₂)]⁻ + H₂O", "known_error": "We found too few measured constants of this sort to check it. As a rough guide, this is the check of our binding constants. Against 553 binding constants that were measured, or follow from measured constants, ωB97M-V's values with 12 outer waters were 2.5 powers of ten off on average (50% of their mean size), with a mean error of +1.8.", "scatter": "Independent searches of one solute's outer waters scatter by about 6 kJ/mol, which here is a standard deviation of about 1.5 in the value.", "log₁₀ K of exchange": {"ωB97M-V": -0.5, "PBE0-D3(BJ)": -0.4, "r²SCAN-D4": -0.7}, "agreement": "The 3 methods agree in sign, and span 0.3. They share the structures and the model of the water, whose errors aren't in that spread."}, {"model": "with no outer waters", "equation": "[MoO₃(C₂H₃O₂)]⁻ + C₂H₄O₂ ⇌ [MoO₃(C₂H₃O₂)(C₂H₄O₂)]⁻", "known_error": "We found too few measured constants of this sort to check it. As a rough guide, this is the check of our binding constants. Against 553 binding constants that were measured, or follow from measured constants, ωB97M-V's values with no outer waters were 9.3 powers of ten off on average (185% of their mean size), with a mean error of +9.3.", "log₁₀ K of exchange": {"ωB97M-V": -1.1, "PBE0-D3(BJ)": -1.8, "r²SCAN-D4": 0.7, "LC-ωPBE-D3(BJ)": -1.6, "CCSD(T)": -1.0}, "agreement": "The 5 methods differ in sign, and span 2.5, or 227% of ωB97M-V's value. They share the structures and the model of the water, whose errors aren't in that spread.", "in_another_continuum": {"ωB97M-V in C-PCM": 0.3}}], "free_energy's_parts_kJ_per_mol": {"ωB97M-V energy in a vacuum": -56.5, "ωB97M-V SMD solvation": 12.1, "B3LYP-D4 nuclear motion, with spin and symmetry": 50.8, "total with no outer waters": 6.4, "ωB97M-V change to the model with outer waters": -3.7, "total with 12 outer waters": 2.7}, "species": [{"species": "[MoO₃(C₂H₃O₂)]⁻", "spin": "singlet", "coordination_number": 4, "shape": "tetrahedral", "bonds_to_the_centre": [{"donor": "carboxyl O of C₂H₃O₂", "B3LYP-D4_lengths_Å": [1.977], "ωB97M-V_bond_orders": [0.54]}, {"donor": "O", "B3LYP-D4_lengths_Å": [1.729, 1.729, 1.73], "ωB97M-V_bond_orders": [1.53, 1.53, 1.54]}], "ωB97M-V_charges_e": {"Mo": 1.86, "C₂H₃O₂": -0.56, "O, on average": -0.77}, "ωB97M-V_levels_eV": {"highest filled": -10.575, "lowest empty": 0.735}, "ωB97M-V_dipole_D": 7.96, "ωB97M-V_SMD_solvation_energy_kJ_per_mol": -264.2, "CCSD_T1_diagnostic": 0.024, "B3LYP-D4_zero_point_energy_kJ_per_mol": 154.7, "symmetry_number": 3, "searched": {"relaxations by the learned potential": 1056, "constitutions ranked by DFT": 87, "forms that DFT began to relax": 27}, "other_forms": [{"form": "[MoO₃(C₂H₃O₂)(H₂O)]⁻", "spin": "singlet", "shape": "octahedral", "donors": {"carboxyl O of C₂H₃O₂": 2, "O": 3, "H₂O": 1}, "free_energy_above_it_with_no_outer_waters_kJ_per_mol": {"ωB97M-V": 9.0, "PBE0-D3(BJ)": 16.0, "r²SCAN-D4": 2.9, "LC-ωPBE-D3(BJ)": 13.1}}, {"form": "[MoO₂(C₂H₃O₂)(OH)₂(H₂O)]⁻", "spin": "singlet", "shape": "octahedral", "donors": {"carboxyl O of C₂H₃O₂": 1, "OH": 2, "O": 2, "H₂O": 1}, "free_energy_above_it_with_no_outer_waters_kJ_per_mol": {"ωB97M-V": 19.9, "PBE0-D3(BJ)": 24.5, "r²SCAN-D4": 8.5, "LC-ωPBE-D3(BJ)": 23.6}}], "forms_compared_with_outer_waters": {"about": "Each is from its own search, and as DFT left it. Their free energies are by ωB97M-V and the learned potential's vibrations, and are unsure by about 10 kJ/mol. ", "forms": [{"form": "[MoO₃(C₂H₃O₂)(H₂O)]⁻", "spin": "singlet", "shape": "octahedral", "donors": {"carboxyl O of C₂H₃O₂": 2, "O": 3, "H₂O": 1}, "free_energy_kJ_per_mol": 0}, {"form": "[MoO₂(C₂H₃O₂)(OH)₂(H₂O)]⁻", "spin": "singlet", "shape": "octahedral", "donors": {"carboxyl O of C₂H₃O₂": 1, "OH": 2, "O": 2, "H₂O": 1}, "free_energy_kJ_per_mol": 32}]}, "its_clusters_with_outer_waters": [{"its_form_in_this_cluster": {"form": "[MoO₃(C₂H₃O₂)(H₂O)]⁻", "spin": "singlet", "shape": "octahedral", "donors": {"carboxyl O of C₂H₃O₂": 2, "O": 3, "H₂O": 1}}, "hydrogen_bonds_given_to_the_outer_waters": 2, "hydrogen_bonds_taken_from_them": 7, "ωB97M-V_charge_on_them_e": -0.2, "B3LYP-D4_bonds_to_the_centre_Å": {"carboxyl O of C₂H₃O₂": [2.309, 2.309], "O": [1.733, 1.735, 1.746], "H₂O": [2.27]}, "ωB97M-V_chemical_potential_less_that_with_no_outer_waters_kJ_per_mol": -1.4}]}, {"species": "C₂H₄O₂", "spin": "singlet", "the_ligands'_movable_protons_are_on": {"carboxyl O": 1}, "most_positive_proton": {"on": "O", "ωB97M-V_charge_e": 0.427, "B3LYP-D4_bond_length_Å": 0.976}, "ωB97M-V_most_negative_donor's_charge_e": -0.61, "ωB97M-V_levels_eV": {"highest filled": -10.77, "lowest empty": 0.988}, "ωB97M-V_dipole_D": 2.73, "ωB97M-V_SMD_solvation_energy_kJ_per_mol": -27.4, "CCSD_T1_diagnostic": 0.0145, "B3LYP-D4_zero_point_energy_kJ_per_mol": 159.4, "symmetry_number": 1, "searched": {"relaxations by the learned potential": 132, "constitutions ranked by DFT": 1, "forms that DFT began to relax": 3}, "its_clusters_with_outer_waters": [{"hydrogen_bonds_given_to_the_outer_waters": 1, "hydrogen_bonds_taken_from_them": 2, "ωB97M-V_charge_on_them_e": 0.03, "ωB97M-V_chemical_potential_less_that_with_no_outer_waters_kJ_per_mol": 9.3}, {"hydrogen_bonds_given_to_the_outer_waters": 1, "hydrogen_bonds_taken_from_them": 3, "ωB97M-V_charge_on_them_e": -0.03, "ωB97M-V_chemical_potential_less_that_with_no_outer_waters_kJ_per_mol": 13.1}, {"hydrogen_bonds_given_to_the_outer_waters": 1, "hydrogen_bonds_taken_from_them": 2, "ωB97M-V_charge_on_them_e": 0.03, "ωB97M-V_chemical_potential_less_that_with_no_outer_waters_kJ_per_mol": 9.5}]}, {"species": "[MoO₃(C₂H₃O₂)(C₂H₄O₂)]⁻", "spin": "singlet", "coordination_number": 6, "shape": "distorted octahedral", "opposite_each_other": ["O and carboxyl O of C₂H₄O₂"], "bonds_to_the_centre": [{"donor": "carboxyl O of C₂H₃O₂", "B3LYP-D4_lengths_Å": [2.213, 2.297], "ωB97M-V_bond_orders": [0.29, 0.23]}, {"donor": "carboxyl O of C₂H₄O₂", "B3LYP-D4_lengths_Å": [2.441], "ωB97M-V_bond_orders": [0.16]}, {"donor": "O", "B3LYP-D4_lengths_Å": [1.723, 1.728, 1.764], "ωB97M-V_bond_orders": [1.61, 1.56, 1.35]}], "ωB97M-V_charges_e": {"Mo": 1.81, "C₂H₄O₂": -0.01, "C₂H₃O₂": -0.58, "O, on average": -0.74}, "the_ligands'_movable_protons_are_on": {"carboxyl O": 1}, "most_positive_proton": {"on": "O", "ωB97M-V_charge_e": 0.388, "B3LYP-D4_bond_length_Å": 1.021}, "ωB97M-V_levels_eV": {"highest filled": -10.368, "lowest empty": 0.559}, "ωB97M-V_dipole_D": 11.58, "ωB97M-V_SMD_solvation_energy_kJ_per_mol": -279.5, "CCSD_T1_diagnostic": 0.0224, "B3LYP-D4_zero_point_energy_kJ_per_mol": 319.8, "symmetry_number": 1, "searched": {"relaxations by the learned potential": 440, "constitutions ranked by DFT": 48, "forms that DFT began to relax": 18}, "other_forms": [{"form": "[MoO₂(C₂H₃O₂)₂(OH)]⁻", "spin": "singlet", "shape": "octahedral", "donors": {"carboxyl O of C₂H₃O₂": 3, "OH": 1, "O": 2}, "free_energy_above_it_with_no_outer_waters_kJ_per_mol": {"ωB97M-V": -1.7, "PBE0-D3(BJ)": -0.5, "r²SCAN-D4": -0.4, "LC-ωPBE-D3(BJ)": -3.3}}, {"form": "[MoO₂(C₂H₃O₂)₂(OH)(H₂O)]⁻", "spin": "singlet", "shape": "octahedral", "donors": {"carboxyl O of C₂H₃O₂": 2, "O": 2, "OH": 1, "H₂O": 1}, "free_energy_above_it_with_no_outer_waters_kJ_per_mol": {"ωB97M-V": 12.9, "PBE0-D3(BJ)": 11.6, "r²SCAN-D4": 9.6, "LC-ωPBE-D3(BJ)": 12.0}}], "B3LYP-D4_harmonic_wavenumbers_cm⁻¹": "30 42 53 71 86 109 124 135 160 197 204 222 240 262 330 347 383 473 479 605 620 644 703 798 869 927 945 949 984 1014 1018 1048 1049 1325 1350 1378 1388 1405 1418 1423 1454 1501 1538 1682 2762 3047 3050 3133 3134 3176 3182", "B3LYP-D4_atoms_Å": "Mo 0.000 0.000 0.000; O -2.172 0.200 1.095; C -2.424 0.067 2.301; C -3.795 0.268 2.865; O -1.498 -0.243 3.177; H -4.059 -0.576 3.518; H -4.530 0.380 2.060; H -3.785 1.178 3.486; O -1.257 1.335 -1.238; C -1.056 2.374 -0.521; C -1.703 3.678 -0.848; O -0.311 2.222 0.493; H -2.704 3.680 -0.385; H -1.126 4.514 -0.434; H -1.829 3.786 -1.934; O -0.676 -1.450 -0.653; O 1.436 0.292 -0.906; O 0.547 -0.340 1.642; H -0.607 -0.330 2.687", "forms_compared_with_outer_waters": {"about": "Each is from its own search, and as DFT left it. Their free energies are by ωB97M-V and the learned potential's vibrations, and are unsure by about 10 kJ/mol. ", "forms": [{"form": "[MoO₃(C₂H₃O₂)(C₂H₄O₂)]⁻", "spin": "singlet", "shape": "octahedral", "donors": {"carboxyl O of C₂H₄O₂": 1, "carboxyl O of C₂H₃O₂": 2, "O": 3}, "the_ligands'_movable_protons_are_on": {"carboxyl O": 1}, "free_energy_kJ_per_mol": 0}, {"form": "[MoO₂(C₂H₃O₂)₂(OH)(H₂O)]⁻", "spin": "singlet", "shape": "octahedral", "donors": {"carboxyl O of C₂H₃O₂": 2, "O": 2, "OH": 1, "H₂O": 1}, "free_energy_kJ_per_mol": 7}, {"form": "[MoO₂(C₂H₃O₂)₂(OH)]⁻", "spin": "singlet", "shape": "octahedral", "donors": {"carboxyl O of C₂H₃O₂": 3, "OH": 1, "O": 2}, "free_energy_kJ_per_mol": 28}]}, "its_clusters_with_outer_waters": [{"hydrogen_bonds_given_to_the_outer_waters": 0, "hydrogen_bonds_taken_from_them": 7, "ωB97M-V_charge_on_them_e": -0.36, "B3LYP-D4_bonds_to_the_centre_Å": {"carboxyl O of C₂H₃O₂": [2.217, 2.28], "carboxyl O of C₂H₄O₂": [2.419], "O": [1.722, 1.735, 1.757]}, "ωB97M-V_chemical_potential_less_that_with_no_outer_waters_kJ_per_mol": 5.6}], "the_first_cluster's_B3LYP-D4_atoms_Å": "Mo 0.000 0.000 0.000; O -2.387 -0.360 -0.167; C -3.155 -0.796 0.708; C -4.599 -1.058 0.430; O -2.743 -1.061 1.919; H -5.144 -1.314 1.345; H -4.663 -1.890 -0.288; H -5.040 -0.172 -0.050; O -0.707 1.049 -1.821; C -1.163 2.065 -1.198; C -1.855 3.172 -1.909; O -1.025 2.036 0.066; H -2.907 2.869 -2.042; H -1.826 4.096 -1.318; H -1.416 3.321 -2.905; O 0.095 -1.535 -0.803; O 1.584 0.669 -0.088; O -0.284 -0.303 1.707; H -1.756 -0.837 1.985; O -2.656 -0.541 -5.383; H -2.906 -0.331 -4.458; H -2.029 0.166 -5.665; O -1.367 -2.932 -4.896; H -1.763 -2.064 -5.151; H -0.538 -2.698 -4.422; O 0.820 0.585 -4.075; H 0.801 -0.398 -3.970; H 0.235 0.890 -3.349; O 0.842 -2.102 -3.416; H 1.820 -2.218 -3.353; H 0.554 -1.950 -2.487; O -2.998 2.600 1.957; H -2.384 2.431 1.211; H -3.694 1.932 1.862; O -3.265 -3.105 -2.860; H -3.460 -2.145 -2.799; H -2.589 -3.155 -3.577; O 3.130 0.614 -2.452; H 2.390 0.712 -3.092; H 2.679 0.637 -1.581; O -1.775 -3.654 -0.575; H -1.116 -2.931 -0.590; H -2.330 -3.477 -1.371; O 3.575 -2.047 -2.992; H 4.157 -2.103 -3.764; H 3.515 -1.080 -2.783; O -0.729 1.272 -6.212; H -0.955 2.208 -6.101; H -0.107 1.067 -5.467; O -0.991 1.598 3.706; H -1.738 1.987 3.203; H -0.626 0.940 3.081; O -3.529 -0.287 -2.719; H -3.069 -0.202 -1.856; H -4.425 0.048 -2.564"}], "run_times": ["a search by a learned potential (OrbMol-v2, with a cheap continuum), with single points by B3LYP-D4 in C-PCM water in PySCF, 3 runs (3 to 20 atoms): 18 to 259 s each on 8 vCPUs (AMD EPYC).", "relaxation of the likeliest forms by B3LYP-D4 in C-PCM water, in PySCF, 7 runs (14 to 22 atoms): 97 to 939 s each on 8 vCPUs (AMD EPYC, Intel Xeon).", "a search by a learned potential (OrbMol-v2, with a cheap continuum), with single points and forces by B3LYP-D4 in C-PCM water in PySCF, 2 runs (20 atoms): 388 to 716 s each on 8 vCPUs (AMD EPYC).", "a search by a learned potential (OrbMol-v2, with a cheap continuum and a closed-shell stand-in for the centre), with single points by B3LYP-D4 in C-PCM water in PySCF (20 atoms): 386 s on 8 vCPUs (AMD EPYC).", "a search by a learned potential (OrbMol-v2, with a cheap continuum and a closed-shell stand-in for the centre), with single points and forces by B3LYP-D4 in C-PCM water in PySCF, 2 runs (20 atoms): 262 to 605 s each on 8 vCPUs (AMD EPYC, Intel Xeon).", "relaxation of the likeliest forms by B3LYP-D4 in C-PCM water, in PySCF, 2 runs (3 to 8 atoms): 17 to 38 s each on 4 vCPUs (AMD EPYC).", "vibrations by B3LYP-D4 in C-PCM water, in PySCF, 3 runs (3 to 11 atoms): 5 to 348 s each on 4 vCPUs (AMD EPYC, Intel Xeon).", "def2-TZVPD single points in PySCF, in four functionals in SMD water, and in ωB97M-V also in C-PCM and a vacuum, 13 runs (3 to 22 atoms): 11 to 1,174 s each on 4 vCPUs (AMD EPYC, Intel Xeon).", "vibrations by B3LYP-D4 in C-PCM water, in PySCF, 5 runs (14 to 22 atoms): 170 to 685 s each on 16 vCPUs (AMD EPYC, Intel Xeon).", "a search for forms with more bound waters by a learned potential (OrbMol-v2, with a cheap continuum), with single points by B3LYP-D4 in C-PCM water in PySCF, 2 runs (17 to 22 atoms): 58 to 60 s each on 8 vCPUs (AMD EPYC, Intel Xeon).", "a search of outer waters by a learned potential (OrbMol-v2, with a cheap continuum), 9 runs (44 to 58 atoms): 580 to 1,455 s each on 32 vCPUs (AMD EPYC, Intel Xeon).", "relaxation with outer waters by B3LYP-D4 in C-PCM water, in PySCF, 15 runs (44 to 58 atoms): 288 to 2,498 s each on 16 vCPUs (AMD EPYC, Intel Xeon).", "a search of outer waters by a learned potential (OrbMol-v2, with a cheap continuum), with a closed-shell stand-in for the centre, 6 runs (47 to 58 atoms): 989 to 1,889 s each on 32 vCPUs (AMD EPYC, Intel Xeon).", "def2-TZVPD single points in PySCF, in three functionals in SMD water, 2 runs (47 to 50 atoms): 1,202 to 1,761 s each on 16 vCPUs (AMD EPYC).", "def2-TZVPD single points in PySCF, in three functionals in SMD water, 4 runs (53 to 58 atoms): 936 to 1,440 s each on 32 vCPUs (AMD EPYC, Intel Xeon).", "vibrations with outer waters by B3LYP-D4 in C-PCM water, in PySCF, 8 runs (44 to 55 atoms): 1,137 to 2,258 s each on 32 vCPUs (AMD EPYC, Intel Xeon).", "def2-TZVPD single points in PySCF, in three functionals in SMD water, 3 runs (44 atoms): 1,020 to 1,484 s each on 8 vCPUs (AMD EPYC, Intel Xeon).", "a search by a learned potential (OrbMol-v2, with a cheap continuum), with single points and forces by B3LYP-D4 in C-PCM water in PySCF (25 atoms): 958 s on 16 vCPUs (AMD EPYC).", "a search by a learned potential (OrbMol-v2, with a cheap continuum and a closed-shell stand-in for the centre), with single points and forces by B3LYP-D4 in C-PCM water in PySCF (25 atoms): 886 s on 16 vCPUs (AMD EPYC)."]}